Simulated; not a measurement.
{"formula": "C3H2Cl3N3", "space_group": "P2_1/c", "property": "Bader charges", "method": {"name": "r²SCAN+rVV10, with Bader's analysis of the density", "program": "our DFT code", "known_error": "In our tests on over 100 crystals, our DFT code's and VASP's mean charges of an element differed by 0.01 e in the median, and by about 0.3 e at most, in perchlorates, where our DFT code's match a calculation with all the electrons."}, "notes": ["Sites are numbered by element in the order of the structure's list, and are given only where an element's atoms differ by 0.05 e or more.", "A Bader charge is not an oxidation state: in a salt it's usually smaller, and in an alloy it also counts how the atoms share the space.", "Our own script averages the atoms' charges, and gives any maximum of the density on a bond between two like atoms of a non-metal or metalloid to those atoms.", "The remaining notes are on the crystal's structure and ground state.", "In a crystal of molecules, the gap in r²SCAN+rVV10 was typically 35 to 45% narrower than by G₀W₀ in our tests."], "structure": {"cell": {"a": 5.442, "b": 6.612, "c": 18.139, "beta": 101.03}, "sites": [["C", "4e", 0.0233, 0.2123, 0.3996], ["C", "4e", 0.1915, 0.6904, 0.6567], ["C", "4e", 0.1992, 0.5973, 0.9373], ["H", "4e", 0.1697, 0.0148, 0.938], ["H", "4e", 0.3503, 0.2229, 0.9722], ["N", "4e", 0.0283, 0.0145, 0.3975], ["N", "4e", 0.1871, 0.1678, 0.9404], ["N", "4e", 0.3343, 0.7195, 0.9695], ["Cl", "4e", 0.069, 0.6428, 0.7396], ["Cl", "4e", 0.2882, 0.0422, 0.1224], ["Cl", "4e", 0.4495, 0.6446, 0.1786]], "relaxed_in": "r²SCAN+rVV10", "starting_structure": "a measured one from the Crystallography Open Database"}, "values": {"mean_charges_e": {"C": 1.18, "H": 0.51, "N": -1.38, "Cl": -0.14}, "charges_of_unlike_sites_e": {"C1": 1.42, "C2": 0.39, "C3": 1.73, "N1": -1.43, "N2": -1.32, "N3": -1.37}, "mean_basin_volumes_Å3": {"C": 6.2, "H": 2.6, "N": 17.4, "Cl": 27.9}}, "ground_state": {"method": "r²SCAN+rVV10", "program": "our DFT code", "energy_above_hull_meV_per_atom": 220, "magnetic_order": "none"}, "run_times": {"this_property": ["Our DFT code, r²SCAN+rVV10 single point with Bader charges (44 atoms, 70 k-points): 40 s on 16 vCPUs (AMD EPYC)."]}}